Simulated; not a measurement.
{"formula": "Ti3CSbN", "space_group": "P-3m1", "property": "optical response and colour of a metal", "method": {"name": "r²SCAN", "program": "dft", "known_error": "In our tests on 21 metals, its reflectance near 633 nm missed the measured one by 4 percentage points in the median, but by 19 to 28 in copper, TiN and AuAl₂, and in an earlier test by 38 in VN."}, "notes": ["The spectrum is that of independent particles, without local fields or spin–orbit coupling. The free electrons' damping isn't calculated, but taken as 0.1 eV. The transitions between bands are smeared by 0.1 eV, and their lifetimes, which would smooth peaks and dips, are left out.", "A reflectance is a flat surface's at normal incidence, and the colour is that of its mirror reflection in daylight. They and ε are means over polarisations. The film is free-standing and has that mean ε, and the sunlight is AM1.5G. The sphere is far smaller than the wavelength, and a value for a range is a mean over photon energy. The dip is the lowest clear local minimum from 390 to 750 nm, and its place is only rough.", "The lowest plasmon is taken as the first energy at which ε₁ rises through zero with an ε₂ under 2, or under 5 if that zero is sharp. The strongest peak of energy loss can lie far higher. Over 8 eV ε₁ often grazes zero, so the plasmon can be many eV wide, and another zero could have counted. Its energy hasn't been tested against measurement."], "structure": {"cell": {"a": 3.168, "c": 17.949}, "sites": [["Ti", "1a", 0, 0, 0], ["Ti", "1b", 0, 0, 0.5], ["Ti", "2d", "1/3", "2/3", 0.1227], ["Ti", "2d", "1/3", "2/3", 0.3714], ["C", "2d", "1/3", "2/3", 0.571], ["Sb", "2c", 0, 0, 0.2461], ["N", "2d", "1/3", "2/3", 0.9324]], "relaxed_in": "r²SCAN", "starting_structure": "a calculated one from the Open Quantum Materials Database"}, "values": {"unscreened_plasma_energy_of_free_electrons_eV": 4.83, "least_unscreened_plasma_energy_over_polarisations_eV": 3.53, "polarisation_of_plasmon_and_onset": "across c", "lowest_plasmon_eV": 16.03, "interband_onset_eV": null, "reflectance_percent": {"450 nm": 43, "550 nm": 51, "633 nm": 63, "650 nm": 64}, "permittivity_at_633_nm": {"ε1": -8.5, "ε2": 14}, "dip_in_reflectance": {"wavelength_nm": 400, "reflectance_percent": 41}, "interband_ε2": {"0.5 eV": 72, "0.75 eV": 53, "1 eV": 40, "1.25 eV": 35, "1.5 eV": 25, "2 eV": 13, "3 eV": 11, "5 eV": 9.5}, "plasmonic_quality_−ε1/ε2_at_633_nm": 0.59, "colour_CIELAB": {"L*": 78, "a*": 6, "b*": 10, "C*": 12}, "sunlight_absorbed_by_an_opaque_piece_percent": 37, "daylight_through_a_10_nm_film_percent": 34, "width_of_hyperbolic_range_eV": 0.0, "absorption_of_a_small_sphere_in_water_um2_per_um3": {"400 to 700 nm": 20, "700 to 1350 nm": 4.4}, "mean_interband_ε2_from_800_to_2500_nm": 43}, "ground_state": {"method": "r²SCAN", "program": "dft", "energy_above_hull_meV_per_atom": 93, "magnetic_order": "none"}, "notes_on_the_results": {"notes": ["The free electrons' plasma energy is 4.83 eV (5.4 across c and 3.5 along c). The plasmon is given for light polarised across c, where the crystal conducts best. That polarisation's ε₁ first rises through zero at 2.72 eV, but with an ε₂ of 11 that is too damped to count as a plasmon. The lowest zero that is sharp, or has little loss, is the plasmon at 16.03 eV.", "For light polarised across c, the ε₂ of the transitions between bands is already over 1 at 0.3 eV, the lowest energy that is looked at, so no onset is given. A clear window, in which it stays under 1 just above the plasmon, is looked for only where the plasmon lies under 5 eV.", "At 633 nm, depending on the polarisation, it reflects 60% across c and 69% along c, a contrast of 9 points.", "The absorption of a small sphere of it in water has no strong, clear peak between 0.5 and 5 eV, but rises to 52 μm² per μm³ by 5 eV. The sphere's plasmon needs ε₁ near −3.5 and a small ε₂.", "From 3.56 eV to 5.38 eV, ε₁ is negative for one polarisation and positive for another, and that is the widest of several such stretches. But to count as hyperbolic it has to be larger in size than ε₂ in both, and no such range is 0.05 eV wide. Within that stretch it comes nearest at 4.88 eV, where ε is −2.3 + 9.3i across c and 3.9 + 10i along c."]}, "run_times": {"this_property": ["r²SCAN single point with independent-particle optics (12 atoms, 441 k-points, 142 bands, k·p interpolation between the k-points): 86 s on 4 vCPUs (AMD EPYC)."]}}